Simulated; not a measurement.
{"formula": "Ta6Ru5Pd", "space_group": "Immm", "property": "plasma frequency and Fermi velocity", "method": {"name": "r²SCAN", "program": "The DFT code and BoltzTraP2 26.3.1", "known_error": "In our tests on 28 metals, its plasma frequencies missed the measured ones by 13% in the median and were mostly too high, most of all in the magnets Fe and FeSn, at 1.7 and 2.6 times the measured."}, "notes": ["BoltzTraP2 interpolated the bands from 3449 irreducible k-points. The sums over the Fermi surface are at 300 K, without spin–orbit coupling. The plasma frequency is Drude's, unscreened. All electrons are taken to have one mean free path λ, which isn't calculated. Correlations that make electrons heavier are left out."], "values": {"plasma_frequency_eV": 4.47, "rms_fermi_velocity_1e5_m_per_s": 3.84, "resistivity_times_mean_free_path_1e-16_ohm_m2": 10.6, "lowest_plasma_frequency_eV": 4.37, "highest_plasma_frequency_eV": 4.58, "resistivity_times_mean_free_path_along_best_axis_1e-16_ohm_m2": 10.1, "resistivity_times_mean_free_path_along_worst_axis_1e-16_ohm_m2": 11.0}, "structure": {"cell": {"a": 4.236, "b": 7.033, "c": 12.736}, "sites": [["Ta", "4g", 0, 0.2387, 0], ["Ta", "8l", 0, 0.2554, 0.332], ["Ru", "2b", 0, 0.5, 0.5], ["Ru", "4i", 0, 0, 0.1727], ["Ru", "4j", 0.5, 0, 0.3427], ["Pd", "2c", 0.5, 0.5, 0]], "relaxed_in": "r²SCAN", "starting_structure": "a calculated one from the Alexandria database"}, "ground_state": {"method": "r²SCAN", "program": "dft", "energy_above_hull_meV_per_atom": 105, "magnetic_order": "none"}, "notes_on_the_results": {"notes": ["The plasma frequency is 4.58 eV along a, 4.45 along b and 4.37 along c, with a root mean square of 4.47. On their own k-mesh, these sums have 0.82 states per eV and atom at the Fermi level.", "The resistivity times λ is 10.1 × 10⁻¹⁶ Ω m² along b, 10.7 along a and 11.0 along c, with a harmonic mean of 10.6."]}, "run_times": {"this_property": ["r²SCAN single point with band energies, 13 runs (12 atoms, 243 k-points): from 9 s (bands at 188 k-points) to 50 s (bands at 862 k-points) on 16 vCPUs, summing to 6.1 min.", "BoltzTraP2, band interpolation and Boltzmann transport, 4 runs (12 atoms, 9 bands): from 7 s (77 irreducible k-points) to 18 s (1,272 irreducible k-points) on 4 vCPUs (AMD EPYC), summing to 42 s.", "BoltzTraP2, band interpolation and Boltzmann transport (12 atoms, 9 bands, 3,449 irreducible k-points): 57 s on 32 vCPUs (AMD EPYC).", "Together these used 2.2 vCPU-hours."]}}